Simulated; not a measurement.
{"formula": "ScTi2", "space_group": "Pmmn", "property": "Bader charges", "method": {"name": "r²SCAN, with Bader's analysis of an all-electron density by linearised augmented plane waves (LAPW), on the structure that was relaxed by PAW", "program": "The DFT code, after a first analysis in the DFT code", "known_error": "LAPW is used since a first analysis by PAW showed a very flat density between the atoms. There a small change of the density can create, remove or multiply the electrons outside the atoms, and the DFT code warns that even a small error or strain can change an atom's charge by over 1 e. We give no figure for LAPW's own error, and these values are for one functional, one volume and one k-mesh, and for its default basis. A larger basis can still change or remove a faint maximum."}, "notes": ["Sites are numbered by element in the order of the structure's list, and are given only where an element's atoms differ by 0.05 e or more.", "A Bader charge is not an oxidation state: in a salt it's usually smaller, and in an alloy it also counts how the atoms share the space.", "Our own script averages the atoms' charges, and gives any maximum of the density on a bond between two like atoms of a non-metal or metalloid to those atoms.", "Electrons between the atoms, as in an electride, count as an atom's unless the density has a maximum there."], "caution": "The crystal's structure or ground state is in some doubt; see the notes after the results.", "structure": {"origin_choice": 2, "cell": {"a": 4.789, "b": 9.151, "c": 5.366}, "sites": [["Sc", "4e", 0.25, 0.0849, 0.0931], ["Ti", "2a", 0.25, 0.25, 0.5944], ["Ti", "2b", 0.25, 0.75, 0.1052], ["Ti", "4e", 0.25, 0.5906, 0.5724]], "relaxed_in": "r²SCAN", "starting_structure": "a calculated one from the Open Quantum Materials Database"}, "values": {"mean_charges_e": {"Sc": 1.04, "Ti": -0.49}, "charges_of_unlike_sites_e": {"Ti1": -0.46, "Ti2": -0.78, "Ti3": -0.36}, "mean_basin_volumes_Å3": {"Sc": 14.0, "Ti": 22.2}, "electrons_outside_the_atoms_per_formula_unit": 0.06}, "ground_state": {"method": "r²SCAN", "program": "dft", "energy_above_hull_meV_per_atom": 82, "magnetic_order": "ferrimagnetic", "kind_of_order_is_decided_in_this_method": false}, "notes_on_the_results": {"notes": ["The density has maxima away from the nuclei, whose 0.06 electrons per formula unit belong to no atom.", "Those maxima are faint: on the way to a nearby nucleus the density falls by at most 0.011%. The charges of a formula unit's atoms add up to the electrons outside the atoms, and so depend on them too.", "A run by PAW on the same build, with a cutoff of 700 eV, has 0.07 electrons per formula unit outside the atoms, and the same charges within 0.01 e.", "The LAPW run was spin-polarised, and its cell of 12 atoms ended with an absolute magnetisation of 7.36 μB, for the first analysis's 7.16.", "The remaining notes are on the crystal's structure and ground state.", "Another structure of this formula, one from OQMD in space group Cmcm, lies 23 meV per atom below the crystal.", "DFT often gives a metal weak moments that the real one lacks, so this one's may not be real."]}, "run_times": {"this_property": ["r²SCAN single point with Bader charges (12 atoms, 392 k-points, spin-polarised): 87 s on 16 vCPUs (Intel Xeon).", "r²SCAN all-electron LAPW single point with Bader charges (12 atoms, 392 k-points, spin-polarised): 11 min on 4 vCPUs (Intel Xeon).", "r²SCAN single point with Bader charges (12 atoms, 392 k-points, spin-polarised, 700 eV cutoff): 3.0 min on 4 vCPUs (Intel Xeon).", "Together these used 79 vCPU-minutes."]}}